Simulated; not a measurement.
{"formula": "BiAsS3", "space_group": "Pnma", "property": "phonon spectrum", "method": {"name": "harmonic phonons by finite displacements in r²SCAN+rVV10", "program": "The DFT code for the forces and phonopy 4.13 for the interpolation, with our own scripts for the force constants and sums", "known_error": "In our tests of r²SCAN on insulators without moments, the highest optical frequency at Γ, without any longitudinal shift, was typically 1.3% from the measured one (91 crystals) and the entropy at 298 K 1.2% (62), with nine in ten within about 6 and 4%, but one soft polar mode was 30% too low."}, "notes": ["The force constants are from frozen waves at 8 distinct wavevectors, on a superlattice that is at least 7 Å across.", "The LO–TO splitting is from Born charges and ε∞ found by perturbation theory with r²SCAN.", "The optical frequencies at Γ are without the shift of the longitudinal modes.", "The sums over the modes are given whether or not the crystal survives to each temperature, and leave out anharmonicity and thermal expansion.", "An instability between the calculated wavevectors could be missed, as could a weak one to a uniform strain.", "The Debye temperature is that of a Debye spectrum with the same mean frequency, and can lie far from the usual one, which rests on the sound waves.", "The dispersion's lines are in the reciprocal axes of the conventional cell, and run from Γ up to the wave that doubles the primitive cell. A point with * is interpolated, which is least sure for the lowest branches, and can make a real mode imaginary. At ζ = 0 the longitudinal modes have their shift for that direction. On a superlattice under 10 Å across, a low mode with * can be off by half or more, as one was in our test of HfVGe. Here the interpolation may well make the lowest modes too soft.", "Wavevectors q are in the reciprocal axes of the conventional cell.", "The vibrations are calculated without spin–orbit coupling, which can shift them with such heavy atoms.", "The remaining notes are on the crystal's structure and ground state.", "With spin–orbit coupling a gap in r²SCAN+rVV10 is usually too narrow, so it needn't be nearer the real one than the gap without."], "caution": "Some of these results are doubtful; see the notes after them.", "values": {"has_imaginary_modes": false, "highest_frequency_cm-1": 339, "optical_frequencies_at_gamma_cm-1": [17, 20, 42, 42, 45, 46, 49, 50, 53, 54, 55, 62, 70, 79, 83, 83, 85, 98, 107, 115, 119, 124, 132, 139, 144, 150, 160, 163, 164, 185, 187, 193, 194, 196, 196, 208, 210, 217, 217, 218, 220, 224, 247, 247, 253, 254, 262, 270, 277, 284, 293, 299, 302, 314, 323, 326, 332], "highest_longitudinal_frequency_at_gamma_cm-1": 339, "frequencies_at_zone_boundary_cm-1": {"q = (0, 0, 1/2)": [14, 14, 15, 15, 34, 34, 41, 41, 49, 49, 53, 53, 54, 54, 68, 68, 84, 84, 84, 84, 103, 103, 116, 116, 130, 130, 142, 142, 154, 154, 167, 167, 186, 186, 194, 194, 195, 195, 211, 211, 217, 217, 219, 219, 243, 243, 253, 253, 259, 259, 275, 275, 288, 288, 302, 302, 324, 324, 332, 332], "q = (1/2, 0, 1/2)": [15, 15, 22, 22, 33, 33, 38, 38, 39, 39, 40, 40, 53, 53, 74, 74, 79, 79, 87, 87, 94, 94, 111, 111, 132, 132, 145, 145, 157, 157, 172, 172, 186, 186, 195, 195, 212, 212, 212, 212, 218, 218, 218, 218, 231, 231, 251, 251, 264, 264, 275, 275, 296, 296, 298, 298, 323, 323, 330, 330], "q = (1/2, 0, 0)": [23, 23, 24, 24, 27, 27, 28, 28, 42, 42, 43, 43, 54, 54, 76, 76, 84, 84, 87, 87, 91, 91, 107, 107, 133, 133, 145, 145, 158, 158, 174, 174, 186, 186, 195, 195, 210, 210, 217, 217, 217, 217, 218, 218, 228, 228, 254, 254, 262, 262, 275, 275, 292, 292, 305, 305, 318, 318, 332, 332], "q = (1/2, 1/2, 0)": [32, 32, 32, 32, 54, 54, 54, 54, 88, 88, 88, 88, 91, 91, 91, 91, 108, 108, 108, 108, 134, 134, 134, 134, 151, 151, 151, 151, 163, 163, 163, 163, 199, 199, 199, 199, 215, 215, 215, 215, 226, 226, 226, 226, 240, 240, 240, 240, 244, 244, 244, 244, 267, 267, 267, 267, 312, 312, 312, 312], "q = (1/2, 1/2, 1/2)": [32, 32, 32, 32, 54, 54, 54, 54, 87, 87, 87, 87, 92, 92, 92, 92, 107, 107, 107, 107, 131, 131, 131, 131, 149, 149, 149, 149, 165, 165, 165, 165, 199, 199, 199, 199, 217, 217, 217, 217, 227, 227, 227, 227, 238, 238, 238, 238, 245, 245, 245, 245, 267, 267, 267, 267, 312, 312, 312, 312], "q = (0, 1/2, 0)": [33, 33, 35, 35, 53, 53, 56, 56, 87, 87, 88, 88, 91, 91, 91, 91, 105, 105, 109, 109, 127, 127, 142, 142, 148, 148, 149, 149, 164, 164, 168, 168, 190, 190, 192, 192, 213, 213, 220, 220, 226, 226, 228, 228, 237, 237, 240, 240, 245, 245, 246, 246, 265, 265, 269, 269, 310, 310, 316, 316], "q = (0, 1/2, 1/2)": [33, 33, 34, 34, 52, 52, 56, 56, 88, 88, 88, 88, 90, 90, 92, 92, 108, 108, 109, 109, 134, 134, 136, 136, 147, 147, 151, 151, 165, 165, 167, 167, 189, 189, 196, 196, 211, 211, 217, 217, 228, 228, 228, 228, 236, 236, 242, 242, 243, 243, 247, 247, 266, 266, 268, 268, 311, 311, 315, 315]}, "dispersion_cm-1": {"(ζ, 0, 0)": {"ζ = 0": [0, 0, 0, 17, 20, 42, 45, 45, 46, 49, 50, 53, 54, 55, 62, 70, 79, 83, 84, 85, 98, 107, 116, 119, 124, 132, 139, 144, 160, 163, 164, 166, 185, 187, 193, 194, 196, 196, 211, 217, 217, 218, 220, 224, 231, 247, 253, 254, 262, 262, 272, 277, 293, 299, 302, 302, 314, 323, 326, 339], "ζ = 1/4*": [10, 17, 17, 20, 20, 30, 41, 44, 45, 46, 47, 48, 53, 54, 65, 69, 84, 86, 86, 86, 95, 101, 111, 113, 128, 134, 142, 145, 157, 159, 171, 171, 185, 187, 194, 195, 200, 202, 212, 217, 217, 218, 219, 221, 227, 243, 253, 254, 262, 262, 272, 277, 292, 294, 303, 305, 315, 322, 327, 337], "ζ = 1/2": [23, 23, 24, 24, 27, 27, 28, 28, 42, 42, 43, 43, 54, 54, 76, 76, 84, 84, 87, 87, 91, 91, 107, 107, 133, 133, 145, 145, 158, 158, 174, 174, 186, 186, 195, 195, 210, 210, 217, 217, 217, 217, 218, 218, 228, 228, 254, 254, 262, 262, 275, 275, 292, 292, 305, 305, 318, 318, 332, 332]}, "(0, ζ, 0)": {"ζ = 0": [0, 0, 0, 17, 20, 42, 42, 45, 46, 49, 50, 54, 55, 62, 66, 70, 79, 83, 83, 98, 107, 115, 119, 124, 132, 139, 144, 150, 160, 163, 164, 185, 187, 193, 194, 196, 196, 208, 211, 213, 217, 218, 220, 224, 247, 247, 253, 254, 262, 267, 270, 277, 284, 293, 299, 302, 314, 323, 326, 332], "ζ = 1/4*": [26, 36, 43, 44, 47, 47, 56, 57, 69, 70, 74, 77, 79, 82, 84, 90, 96, 103, 120, 125, 126, 128, 129, 130, 155, 158, 159, 163, 172, 176, 182, 186, 195, 198, 204, 205, 207, 211, 214, 218, 220, 220, 223, 227, 232, 233, 234, 247, 248, 252, 254, 257, 268, 269, 272, 274, 313, 313, 316, 317], "ζ = 1/2": [33, 33, 35, 35, 53, 53, 56, 56, 87, 87, 88, 88, 91, 91, 91, 91, 105, 105, 109, 109, 127, 127, 142, 142, 148, 148, 149, 149, 164, 164, 168, 168, 190, 190, 192, 192, 213, 213, 220, 220, 226, 226, 228, 228, 237, 237, 240, 240, 245, 245, 246, 246, 265, 265, 269, 269, 310, 310, 316, 316]}, "(0, 0, ζ)": {"ζ = 0": [0, 0, 0, 17, 23, 42, 42, 45, 46, 49, 50, 53, 54, 55, 62, 79, 83, 83, 85, 91, 98, 107, 115, 120, 124, 132, 139, 144, 150, 160, 163, 164, 185, 187, 193, 194, 196, 196, 208, 212, 217, 217, 218, 220, 247, 247, 252, 253, 254, 262, 270, 279, 284, 293, 299, 302, 323, 326, 331, 332], "ζ = 1/4*": [8, 8, 17, 19, 22, 40, 42, 43, 47, 49, 51, 53, 54, 55, 64, 76, 81, 84, 85, 89, 100, 106, 115, 118, 127, 132, 140, 143, 151, 158, 165, 166, 185, 187, 193, 194, 195, 195, 209, 212, 217, 218, 218, 219, 245, 246, 253, 253, 256, 261, 272, 278, 285, 291, 300, 302, 323, 325, 331, 332], "ζ = 1/2": [14, 14, 15, 15, 34, 34, 41, 41, 49, 49, 53, 53, 54, 54, 68, 68, 84, 84, 84, 84, 103, 103, 116, 116, 130, 130, 142, 142, 154, 154, 167, 167, 186, 186, 194, 194, 195, 195, 211, 211, 217, 217, 219, 219, 243, 243, 253, 253, 259, 259, 275, 275, 288, 288, 302, 302, 324, 324, 332, 332]}}, "density_of_states": {"bin_width_cm-1": 20, "percent_of_modes": [1, 6, 9, 6, 9, 5, 6, 6, 6, 6, 11, 9, 7, 6, 2, 5, 2]}, "mean_frequency_cm-1": 167, "mean_frequency_by_element_cm-1": {"Bi": 73, "As": 134, "S": 209}, "debye_temperature_of_the_mean_frequency_K": 320, "widest_gap_cm-1": 0, "zero_point_energy_meV_per_atom": 31.0, "vibrational_free_energy_meV_per_atom": {"50 K": 30, "100 K": 25, "200 K": 4, "298 K": -29, "600 K": -170, "1000 K": -417}, "vibrational_entropy_J_per_K_mol_atoms": {"50 K": 5.5, "100 K": 13.7, "200 K": 26.8, "298 K": 35.9, "600 K": 52.7, "1000 K": 65.3}, "isochoric_heat_capacity_J_per_K_mol_atoms": {"50 K": 8.0, "100 K": 15.7, "200 K": 21.7, "298 K": 23.4, "600 K": 24.5, "1000 K": 24.8}, "isochoric_specific_heat_at_298_K_J_per_g_K": 0.307, "mean_on_site_force_constant_N_per_m": {"Bi": 99, "As": 107, "S": 90}, "rms_displacement_along_one_axis_at_298_K_Å": null, "rms_displacement_along_one_axis_at_0_K_Å": null, "rms_displacement_by_axis_at_298_K_Å": null}, "structure": {"cell": {"a": 9.406, "b": 3.783, "c": 13.197}, "sites": [["Bi", "4c", 0.0041, 0.25, 0.1391], ["As", "4c", 0.1549, 0.25, 0.5696], ["S", "4c", 0.1611, 0.25, 0.973], ["S", "4c", 0.3028, 0.25, 0.7099], ["S", "4c", 0.4859, 0.25, 0.1263]], "relaxed_in": "r²SCAN+rVV10", "starting_structure": "a calculated one from the Alexandria database"}, "ground_state": {"method": "r²SCAN+rVV10", "program": "dft", "energy_above_hull_meV_per_atom": 49, "magnetic_order": "none"}, "notes_on_the_results": {"notes": ["No mode is imaginary at the wavevectors that were calculated. Between them the interpolation dips to 4i cm⁻¹ in a few modes, which is probably its own error.", "The zone's boundary is listed only where a wave doubles the cell. The softest mode there has 54% of its kinetic energy on Bi, 29% on As and 17% on S, and moves the atoms mostly along b. As moves furthest.", "The spectrum has no gap wider than 6 cm⁻¹.", "The displacements are unsettled and may be far off, and the sums at 50 to 200 K are less sure than the rest, since they rest on the longest waves, which the interpolation makes too soft.", "The remaining notes are on the crystal's structure and ground state.", "Spin–orbit coupling narrows the gap in r²SCAN+rVV10 little, if at all. In our tests on such compounds of Pb, Bi or Po, that gap was typically 20 to 30% narrower than HSE06's, which may itself be too wide."]}, "run_times": {"this_property": ["r²SCAN+rVV10 single point, 83 runs: from 11 s (20 atoms, 64 k-points) to 2.6 min (40 atoms, 32 k-points) on 16 vCPUs, summing to 75 min.", "r²SCAN DFPT permittivity and Born charges with their ground state (20 atoms, 48 k-points, 240-point k-mesh for the density and further k-points of its own for the field's response): 2.5 min on 16 vCPUs (AMD EPYC).", "phonopy, phonon spectrum and thermal properties from given force constants (20 atoms): 4 s on 4 vCPUs (AMD EPYC).", "phonopy, phonon density of states from given force constants (20 atoms): 3 s on 4 vCPUs (AMD EPYC).", "phonopy, phonon dispersion from given force constants (20 atoms): 2 s on 4 vCPUs (AMD EPYC).", "Together these used 21 vCPU-hours."]}}